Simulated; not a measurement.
{"formula": "Sr2Pt4Sn3Ge", "space_group": "P-4m2", "property": "Mössbauer parameters", "of": {"nucleus": "119Sn"}, "method": {"name": "r²SCAN", "program": "dft", "known_error": "In our tests its isomer shifts missed 27 measured ones by 0.12 mm/s on average, and its splittings were typically a quarter off, and too large for tin(II)."}, "notes": ["The parameters are for atoms at rest. Velocities are for the γ ray of 23.87 keV. The splitting has the sign of eQVzz, for the excited level's tabulated quadrupole moment Q of −132 mb (Stone, IAEA, INDC(NDS)-0833, 2021). A site's number counts its element's sites in the structure's order.", "The isomer shift is against CaSnO₃ or SnO₂, from the density at the nucleus by a straight line that is fitted to the measured shifts of 27 sites. How well it ranks similar crystals hasn't been tested.", "Spin–orbit coupling is left out, which can move the gradients at and beside Pt and Sn. In our tests it moved some heavy elements' by next to nothing, and Bi's in Bi₂Se₃ by over half."], "values": {"sites": {"Sn1": {"isomer_shift_mm_per_s": 1.7, "quadrupole_splitting_mm_per_s": 0.87, "Vzz_1e21_V_per_m2": -10.5, "asymmetry": 0, "Vzz_axis": "along c"}, "Sn2": {"isomer_shift_mm_per_s": 1.68, "quadrupole_splitting_mm_per_s": 0.13, "Vzz_1e21_V_per_m2": -1.56, "asymmetry": 0.25, "Vzz_axis": "along c (towards a neighbouring Pt)"}}, "mean_isomer_shift_mm_per_s": 1.69}, "structure": {"cell": {"a": 4.622, "c": 10.501}, "sites": [["Sr", "2g", 0, 0.5, 0.2519], ["Pt", "1a", 0, 0, 0], ["Pt", "1b", 0.5, 0.5, 0], ["Pt", "2g", 0, 0.5, 0.6186], ["Sn", "1c", 0.5, 0.5, 0.5], ["Sn", "2g", 0, 0.5, 0.8727], ["Ge", "1d", 0, 0, 0.5]], "relaxed_in": "r²SCAN", "starting_structure": "a calculated one from the Alexandria database"}, "ground_state": {"method": "r²SCAN", "program": "dft", "energy_above_hull_meV_per_atom": 38, "magnetic_order": "none"}, "notes_on_the_results": {"notes": ["By Löwdin's projections, Sn1's valence shell holds 1.35 s and 2.68 p electrons, of which the p orbital along the axis of Vzz holds 1.02 electrons, and the two across it 0.83 each on average; Sn2's valence shell holds 1.37 s and 2.78 p electrons, of which the p orbital along the axis of Vzz holds 0.92 electrons, and the two across it 0.93 each on average. These counts move charge from anions to cations, so they compare only between sites with like neighbours, and to about 0.03 electron. In our tests an imbalance of under 0.2 electron followed the gradient poorly. In a few test crystals an s electron was worth about +3.6 mm/s of shift, and a p electron −0.4."]}, "run_times": {"this_property": ["r²SCAN single point with electric field gradients (10 atoms, 1,800 k-points): 27 s on 16 vCPUs (AMD EPYC).", "r²SCAN single point with electric field gradients (10 atoms, 784 k-points): 56 s on 4 vCPUs (AMD EPYC).", "r²SCAN single point (10 atoms, 384 k-points): 39 s on 4 vCPUs (AMD EPYC).", "Together these used 14 vCPU-minutes."]}}